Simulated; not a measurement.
{"series": "A free film of a compound in the phase polar orthorhombic (Pca2₁) with (011) faces, 8 layers of cations thick, at its crystal's own lattice, with 1 × (HF taken up) on each face of the cell", "what_changes": "the compound", "about": "These values are gathered from the members' own records, and the series may have further members that aren't given here. A pair of members is compared in the methods that have both. The methods disagree on it if two put it in opposite orders, each by more than any stated margin, and it's otherwise too close to tell if one is within that margin. Signs are counted likewise. A percentage is null where the mean size is within the margin. Agreement between methods doesn't show that they're right.", "quantities": [{"quantity": "the film's energy over the compound's usual crystal, against free HF at 0 K, in meV per cation", "methods_and_checks": ["Single points, in VASP unless another code is named, on r²SCAN+rVV10 structures that the learned potential PET-MAD searched, at 0 K with static nuclei. One-shot HSE06 is HSE06's energy and levels on r²SCAN+rVV10's orbitals, without self-consistency. It hasn't been checked against measurements. A search with twice the effort, from another seed, found a lower form, by over 0.02 J/m², in 3 of 34 films with an ending or moved ions that keep their phase. The largest gain was 0.09 J/m², or 8% of their mean surface energy. The records give the forms so found, but a film with no such start may have missed as much."], "members": [{"member": "HfO2", "note": "A film that we count as having left this phase is 0.10 J/m² lower in r²SCAN+rVV10. Its faces have over 11 μC/cm² of uncancelled charge. Any faces with which it leaves its phase are passed over, so its faces needn't be those that it has at other thicknesses. The bare film that its change counts from is only metastable, 0.36 J/m² over one that has left the phase, in r²SCAN+rVV10.", "r²SCAN+rVV10": 330.9, "r²SCAN": 282.1, "PBEsol": 263.1, "LDA": 283.0, "one-shot HSE06": 263.6}, {"member": "ZrO2", "note": "A film that we count as having left this phase is 0.13 J/m² lower in r²SCAN+rVV10. Its faces have over 11 μC/cm² of uncancelled charge. Any faces with which it leaves its phase are passed over, so its faces needn't be those that it has at other thicknesses. The bare film that its change counts from is only metastable, 0.37 J/m² over one that has left the phase, in r²SCAN+rVV10.", "r²SCAN+rVV10": 286.4, "r²SCAN": 240.3, "PBEsol": 227.9, "LDA": 248.1, "one-shot HSE06": 229.5}, {"member": "Hf0.5Zr0.5O2", "note": "A film that we count as having left this phase is 0.10 J/m² lower in r²SCAN+rVV10. Its faces have over 11 μC/cm² of uncancelled charge. Any faces with which it leaves its phase are passed over, so its faces needn't be those that it has at other thicknesses. The bare film that its change counts from is only metastable, 0.35 J/m² over one that has left the phase, in r²SCAN+rVV10.", "r²SCAN+rVV10": 303.8, "r²SCAN": 256.3, "PBEsol": 242.0, "LDA": 261.5, "one-shot HSE06": 241.9}], "agreement": {"margin": 3.0, "all methods": {"on_each_member's_sign": {"agree": 3, "disagree": 0}, "on_each_pair's_order": {"agree": 3, "disagree": 0}}, "r²SCAN against r²SCAN+rVV10": {"on_each_member's_sign": {"agree": 3, "disagree": 0}, "on_each_pair's_order": {"agree": 3, "disagree": 0}, "mean_difference": -47.5, "mean_absolute_difference_as_percent_of_the_mean_size": 15.5, "mean_absolute_difference_in_changes_between_members_as_percent_of_their_mean_size": 6.1}, "PBEsol against r²SCAN+rVV10": {"on_each_member's_sign": {"agree": 3, "disagree": 0}, "on_each_pair's_order": {"agree": 3, "disagree": 0}, "mean_difference": -62.7, "mean_absolute_difference_as_percent_of_the_mean_size": 20.4, "mean_absolute_difference_in_changes_between_members_as_percent_of_their_mean_size": 20.9}, "LDA against r²SCAN+rVV10": {"on_each_member's_sign": {"agree": 3, "disagree": 0}, "on_each_pair's_order": {"agree": 3, "disagree": 0}, "mean_difference": -42.8, "mean_absolute_difference_as_percent_of_the_mean_size": 14.0, "mean_absolute_difference_in_changes_between_members_as_percent_of_their_mean_size": 21.6}, "one-shot HSE06 against r²SCAN+rVV10": {"on_each_member's_sign": {"agree": 3, "disagree": 0}, "on_each_pair's_order": {"agree": 3, "disagree": 0}, "mean_difference": -62.0, "mean_absolute_difference_as_percent_of_the_mean_size": 20.2, "mean_absolute_difference_in_changes_between_members_as_percent_of_their_mean_size": 23.4}}}, {"quantity": "the film's gap, in eV", "methods_and_checks": ["Single points, in VASP unless another code is named, on r²SCAN+rVV10 structures that the learned potential PET-MAD searched, at 0 K with static nuclei. One-shot HSE06 is HSE06's energy and levels on r²SCAN+rVV10's orbitals, without self-consistency. The crystals' ionisation energies in HSE06, one-shot or self-consistent, against 9 from photoemission on oxides and GaN: 7% off on average (our mark is 10%), and 3 are too large in size; the changes between them are 71% off (mark 50%), and 24 of 27 go the right way. This missed our marks. A search with twice the effort, from another seed, found a lower form, by over 0.02 J/m², in 3 of 34 films with an ending or moved ions that keep their phase. The largest gain was 0.09 J/m², or 8% of their mean surface energy. The records give the forms so found, but a film with no such start may have missed as much. With hydrogen on the faces, the levels depend on which of several nearly tied arrangements is lowest. In 33 of our first 94 watered films with several forms, those within 0.1 eV of each other differed by over 0.5 eV in the vacuum's step, and by up to 1.9 eV, or 30% of an ionisation energy. One-shot gaps are wider than self-consistent ones by 10% in TiO2, 32% in CeO2, and within 5% of them in our other compounds that had both."], "members": [{"member": "HfO2", "note": "A film that we count as having left this phase is 0.10 J/m² lower in r²SCAN+rVV10. Its faces have over 11 μC/cm² of uncancelled charge. Any faces with which it leaves its phase are passed over, so its faces needn't be those that it has at other thicknesses. The bare film that its change counts from is only metastable, 0.36 J/m² over one that has left the phase, in r²SCAN+rVV10.", "r²SCAN+rVV10": 3.32, "one-shot HSE06": 4.53}, {"member": "ZrO2", "note": "A film that we count as having left this phase is 0.13 J/m² lower in r²SCAN+rVV10. Its faces have over 11 μC/cm² of uncancelled charge. Any faces with which it leaves its phase are passed over, so its faces needn't be those that it has at other thicknesses. The bare film that its change counts from is only metastable, 0.37 J/m² over one that has left the phase, in r²SCAN+rVV10.", "r²SCAN+rVV10": 3.39, "one-shot HSE06": 4.6}, {"member": "Hf0.5Zr0.5O2", "note": "A film that we count as having left this phase is 0.10 J/m² lower in r²SCAN+rVV10. Its faces have over 11 μC/cm² of uncancelled charge. Any faces with which it leaves its phase are passed over, so its faces needn't be those that it has at other thicknesses. The bare film that its change counts from is only metastable, 0.35 J/m² over one that has left the phase, in r²SCAN+rVV10.", "r²SCAN+rVV10": 3.36, "one-shot HSE06": 4.58}], "agreement": {"margin": 0.05, "one-shot HSE06 against r²SCAN+rVV10": {"on_each_member's_sign": {"agree": 3, "disagree": 0}, "on_each_pair's_order": {"agree": 1, "disagree": 0, "too_close_to_tell": 2}, "mean_difference": 1.21, "mean_absolute_difference_as_percent_of_the_mean_size": 36.1, "mean_absolute_difference_in_changes_between_members_as_percent_of_their_mean_size": null}}}, {"quantity": "the energy of the change from the bare film, against free HF at 0 K, in eV for each (HF taken up)", "methods_and_checks": ["Single points, in VASP unless another code is named, on r²SCAN+rVV10 structures that the learned potential PET-MAD searched, at 0 K with static nuclei. One-shot HSE06 is HSE06's energy and levels on r²SCAN+rVV10's orbitals, without self-consistency. It hasn't been checked against measurements. A search with twice the effort, from another seed, found a lower form, by over 0.02 J/m², in 3 of 34 films with an ending or moved ions that keep their phase. The largest gain was 0.09 J/m², or 8% of their mean surface energy. The records give the forms so found, but a film with no such start may have missed as much."], "members": [{"member": "HfO2", "note": "A film that we count as having left this phase is 0.10 J/m² lower in r²SCAN+rVV10. Its faces have over 11 μC/cm² of uncancelled charge. Any faces with which it leaves its phase are passed over, so its faces needn't be those that it has at other thicknesses. The bare film that its change counts from is only metastable, 0.36 J/m² over one that has left the phase, in r²SCAN+rVV10.", "r²SCAN+rVV10": -2.709, "r²SCAN": -2.613, "PBEsol": -2.439, "LDA": -2.713, "one-shot HSE06": -2.477}, {"member": "ZrO2", "note": "A film that we count as having left this phase is 0.13 J/m² lower in r²SCAN+rVV10. Its faces have over 11 μC/cm² of uncancelled charge. Any faces with which it leaves its phase are passed over, so its faces needn't be those that it has at other thicknesses. The bare film that its change counts from is only metastable, 0.37 J/m² over one that has left the phase, in r²SCAN+rVV10.", "r²SCAN+rVV10": -2.561, "r²SCAN": -2.468, "PBEsol": -2.31, "LDA": -2.591, "one-shot HSE06": -2.364}, {"member": "Hf0.5Zr0.5O2", "note": "A film that we count as having left this phase is 0.10 J/m² lower in r²SCAN+rVV10. Its faces have over 11 μC/cm² of uncancelled charge. Any faces with which it leaves its phase are passed over, so its faces needn't be those that it has at other thicknesses. The bare film that its change counts from is only metastable, 0.35 J/m² over one that has left the phase, in r²SCAN+rVV10.", "r²SCAN+rVV10": -2.639, "r²SCAN": -2.544, "PBEsol": -2.371, "LDA": -2.648, "one-shot HSE06": -2.42}], "agreement": {"margin": 0.03, "all methods": {"on_each_member's_sign": {"agree": 3, "disagree": 0}, "on_each_pair's_order": {"agree": 3, "disagree": 0}}, "r²SCAN against r²SCAN+rVV10": {"on_each_member's_sign": {"agree": 3, "disagree": 0}, "on_each_pair's_order": {"agree": 3, "disagree": 0}, "mean_difference": 0.0947, "mean_absolute_difference_as_percent_of_the_mean_size": 3.6, "mean_absolute_difference_in_changes_between_members_as_percent_of_their_mean_size": 2.0}, "PBEsol against r²SCAN+rVV10": {"on_each_member's_sign": {"agree": 3, "disagree": 0}, "on_each_pair's_order": {"agree": 3, "disagree": 0}, "mean_difference": 0.263, "mean_absolute_difference_as_percent_of_the_mean_size": 10.0, "mean_absolute_difference_in_changes_between_members_as_percent_of_their_mean_size": 12.8}, "LDA against r²SCAN+rVV10": {"on_each_member's_sign": {"agree": 3, "disagree": 0}, "on_each_pair's_order": {"agree": 3, "disagree": 0}, "mean_difference": -0.0143, "mean_absolute_difference_as_percent_of_the_mean_size": 0.5, "mean_absolute_difference_in_changes_between_members_as_percent_of_their_mean_size": 17.6}, "one-shot HSE06 against r²SCAN+rVV10": {"on_each_member's_sign": {"agree": 3, "disagree": 0}, "on_each_pair's_order": {"agree": 3, "disagree": 0}, "mean_difference": 0.216, "mean_absolute_difference_as_percent_of_the_mean_size": 8.2, "mean_absolute_difference_in_changes_between_members_as_percent_of_their_mean_size": 23.6}}}, {"quantity": "the vacuum's level beside the polarisation's negative face, over that beside its positive one, in eV", "methods_and_checks": ["Single points, in VASP unless another code is named, on r²SCAN+rVV10 structures that the learned potential PET-MAD searched, at 0 K with static nuclei. One-shot HSE06 is HSE06's energy and levels on r²SCAN+rVV10's orbitals, without self-consistency. It hasn't been checked against measurements. A search with twice the effort, from another seed, found a lower form, by over 0.02 J/m², in 3 of 34 films with an ending or moved ions that keep their phase. The largest gain was 0.09 J/m², or 8% of their mean surface energy. The records give the forms so found, but a film with no such start may have missed as much. With hydrogen on the faces, the levels depend on which of several nearly tied arrangements is lowest. In 33 of our first 94 watered films with several forms, those within 0.1 eV of each other differed by over 0.5 eV in the vacuum's step, and by up to 1.9 eV, or 30% of an ionisation energy."], "members": [{"member": "HfO2", "note": "A film that we count as having left this phase is 0.10 J/m² lower in r²SCAN+rVV10. Its faces have over 11 μC/cm² of uncancelled charge. Any faces with which it leaves its phase are passed over, so its faces needn't be those that it has at other thicknesses. The bare film that its change counts from is only metastable, 0.36 J/m² over one that has left the phase, in r²SCAN+rVV10.", "r²SCAN+rVV10": 2.26, "r²SCAN": 2.26, "PBEsol": 2.07, "LDA": 2.06}, {"member": "ZrO2", "note": "A film that we count as having left this phase is 0.13 J/m² lower in r²SCAN+rVV10. Its faces have over 11 μC/cm² of uncancelled charge. Any faces with which it leaves its phase are passed over, so its faces needn't be those that it has at other thicknesses. The bare film that its change counts from is only metastable, 0.37 J/m² over one that has left the phase, in r²SCAN+rVV10.", "r²SCAN+rVV10": 1.79, "r²SCAN": 1.8, "PBEsol": 1.64, "LDA": 1.67}, {"member": "Hf0.5Zr0.5O2", "note": "A film that we count as having left this phase is 0.10 J/m² lower in r²SCAN+rVV10. Its faces have over 11 μC/cm² of uncancelled charge. Any faces with which it leaves its phase are passed over, so its faces needn't be those that it has at other thicknesses. The bare film that its change counts from is only metastable, 0.35 J/m² over one that has left the phase, in r²SCAN+rVV10.", "r²SCAN+rVV10": 1.93, "r²SCAN": 1.93, "PBEsol": 1.76, "LDA": 1.78}], "agreement": {"margin": 0.05, "all methods": {"on_each_member's_sign": {"agree": 3, "disagree": 0}, "on_each_pair's_order": {"agree": 3, "disagree": 0}}, "r²SCAN against r²SCAN+rVV10": {"on_each_member's_sign": {"agree": 3, "disagree": 0}, "on_each_pair's_order": {"agree": 3, "disagree": 0}, "mean_difference": 0.00333, "mean_absolute_difference_as_percent_of_the_mean_size": 0.2, "mean_absolute_difference_in_changes_between_members_as_percent_of_their_mean_size": 2.1}, "PBEsol against r²SCAN+rVV10": {"on_each_member's_sign": {"agree": 3, "disagree": 0}, "on_each_pair's_order": {"agree": 3, "disagree": 0}, "mean_difference": -0.17, "mean_absolute_difference_as_percent_of_the_mean_size": 8.5, "mean_absolute_difference_in_changes_between_members_as_percent_of_their_mean_size": 8.5}, "LDA against r²SCAN+rVV10": {"on_each_member's_sign": {"agree": 3, "disagree": 0}, "on_each_pair's_order": {"agree": 3, "disagree": 0}, "mean_difference": -0.157, "mean_absolute_difference_as_percent_of_the_mean_size": 7.9, "mean_absolute_difference_in_changes_between_members_as_percent_of_their_mean_size": 17.0}}}, {"quantity": "the polar shift in the film's middle, as a percentage of the crystal's", "methods_and_checks": ["Single points, in VASP unless another code is named, on r²SCAN+rVV10 structures that the learned potential PET-MAD searched, at 0 K with static nuclei. One-shot HSE06 is HSE06's energy and levels on r²SCAN+rVV10's orbitals, without self-consistency. It hasn't been checked against measurements. A search with twice the effort, from another seed, found a lower form, by over 0.02 J/m², in 3 of 34 films with an ending or moved ions that keep their phase. The largest gain was 0.09 J/m², or 8% of their mean surface energy. The records give the forms so found, but a film with no such start may have missed as much. With hydrogen on the faces, the levels depend on which of several nearly tied arrangements is lowest. In 33 of our first 94 watered films with several forms, those within 0.1 eV of each other differed by over 0.5 eV in the vacuum's step, and by up to 1.9 eV, or 30% of an ionisation energy."], "members": [{"member": "HfO2", "note": "A film that we count as having left this phase is 0.10 J/m² lower in r²SCAN+rVV10. Its faces have over 11 μC/cm² of uncancelled charge. Any faces with which it leaves its phase are passed over, so its faces needn't be those that it has at other thicknesses. The bare film that its change counts from is only metastable, 0.36 J/m² over one that has left the phase, in r²SCAN+rVV10.", "r²SCAN+rVV10": 65.0}, {"member": "ZrO2", "note": "A film that we count as having left this phase is 0.13 J/m² lower in r²SCAN+rVV10. Its faces have over 11 μC/cm² of uncancelled charge. Any faces with which it leaves its phase are passed over, so its faces needn't be those that it has at other thicknesses. The bare film that its change counts from is only metastable, 0.37 J/m² over one that has left the phase, in r²SCAN+rVV10.", "r²SCAN+rVV10": 60.0}, {"member": "Hf0.5Zr0.5O2", "note": "A film that we count as having left this phase is 0.10 J/m² lower in r²SCAN+rVV10. Its faces have over 11 μC/cm² of uncancelled charge. Any faces with which it leaves its phase are passed over, so its faces needn't be those that it has at other thicknesses. The bare film that its change counts from is only metastable, 0.35 J/m² over one that has left the phase, in r²SCAN+rVV10.", "r²SCAN+rVV10": 61.0}]}]}